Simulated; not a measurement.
{"material": "amorphous In₀.₆Pr₀.₄O₁.₅ on 4H-SiC", "family": "amorphous insulators on GaN and silicon carbide", "design": {"channel": "4H-SiC", "host": "In", "guest": "Pr", "share": 0.4, "nitrogen": 0}, "what": "one periodic stack of amorphous In₀.₆Pr₀.₄O₁.₅ and 4H-SiC(0001), with two interfaces", "formula": "In24Pr16C120H24O72Si120", "method": "Quenched from the melt with the learned potential PET-MAD, and partly relaxed in r²SCAN (our DFT code) with the channel's inner planes held. The barriers use this stack's line-up, HSE06 edges for the channel, and dielectric-dependent PBE0 edges for the vibrating glass. The channel is two mirrored halves, whose backs are capped with hydrogen and face each other across a gap.", "check_against_measurements": {"summary": "Barriers for holes were compared with 18 photoemission values from three groups, mostly of simple oxides on GaN. A change of insulator within one group's values was 0.63 eV off, against 1.03 eV for predicting no change, but among the metal oxides alone it was hardly better than predicting no change. Barriers for electrons failed the same check (1.6 eV off, no better than no change), and oxynitrides, the interface's own dipole and the other properties are unchecked.", "properties": {"barrier for holes": {"bar": "missed, with an error in a change of 0.63 eV, where 0.5 was allowed and predicting no change gives 1.03", "least_change_taken_as_resolved": "0.65 eV"}}, "failed": {"barrier for electrons": "an error in a change of 1.63 eV, against a bar of 0.50 and 1.60 for predicting no change"}}, "known_limit": "Against 12 measured cases on GaN and SiC, ten of this method's conduction edges were within about 0.8 eV, as often high as low. MgO's was about 3 eV too low, and that of an oxide of Al and Ti 1.5 eV too high. So a change in the barrier for electrons between insulators was no better than predicting none. Where our DFT code holds a lanthanide's 4f shell in the core, it uses pslibrary's PAW files with an added f projector. That projector was set by agreement with VASP, so a repeat in VASP isn't wholly independent.", "caveats": ["The learned potential treated Pr as La. DFT has Pr with its 4f shell in the core, so the edges leave out any 4f levels.", "By our own rule, a cell is partly crystallised if its cations' strongest Bragg peak is over half a perfect crystal's. Glassy ones have 0.15 to 0.4 of it, and some lie between.", "The hybrid's gaps of these glasses can miss those of real films by about 2 eV either way. Silica's is 9.9 eV against a measured 8.9 (Afanas'ev and Stesmans, 2000), and MgO's barriers on GaN are 2.3 eV for holes and 0.1 for electrons, against a measured 1.2 and 2.8 (Supardan and colleagues, 2019)."], "quench_ps": 13.8, "partly_crystallised": false, "strongest_bragg_peak_of_the_cations": 0.266, "barriers_ev": {"electrons": null, "holes": null}, "r2scan_gap_at_one_k_point_ev": 0.022, "largest_force_left_ev_angstrom": 0.35, "structure_from_learned_potential": {"lattice_angstrom": [[9.228, 5.328, 0.0], [-9.228, 5.328, 0.0], [0.0, 0.0, 46.913]], "sites_fractional": [["Si", 0.0025, 0.5019, 0.5847], ["Si", 0.1647, 0.8372, 0.584], ["Si", 0.9941, 0.9982, 0.583], ["Si", 0.1668, 0.3339, 0.584], ["Si", 0.3335, 0.6659, 0.5843], ["Si", 0.3323, 0.1683, 0.5852], ["Si", 0.5033, 0.5035, 0.5845], ["Si", 0.6638, 0.8338, 0.5824], ["Si", 0.4978, 0.0007, 0.5853], ["Si", 0.6671, 0.3367, 0.5859], ["Si", 0.8338, 0.6704, 0.5839], ["Si", 0.8332, 0.1681, 0.5844], ["C", 0.1673, 0.6691, 0.5711], ["C", 0.3336, 0.0027, 0.5711], ["C", 0.1653, 0.1665, 0.571], ["C", 0.3343, 0.4999, 0.5708], ["C", 0.4973, 0.8346, 0.5705], ["C", 0.4998, 0.3346, 0.5715], ["C", 0.6673, 0.6684, 0.5702], ["C", 0.8301, 0.0016, 0.5698], ["C", 0.6657, 0.1682, 0.5718], ["C", 0.8346, 0.502, 0.5715], ["C", 0.9988, 0.8341, 0.5698], ["C", 0.0001, 0.3343, 0.571], ["Si", 0.1667, 0.6671, 0.5308], ["Si", 0.3336, 0.0007, 0.5309], ["Si", 0.1668, 0.1667, 0.5307], ["Si", 0.3336, 0.4999, 0.5307], ["Si", 0.4991, 0.8337, 0.5305], ["Si", 0.4999, 0.3333, 0.5311], ["Si", 0.6667, 0.6667, 0.5303], ["Si", 0.8327, 0.0005, 0.5302], ["Si", 0.6662, 0.1669, 0.5312], ["Si", 0.8335, 0.5001, 0.531], ["Si", 0.9998, 0.8332, 0.5302], ["Si", 0.9998, 0.3334, 0.5307], ["C", 0.1667, 0.5, 0.5172], ["C", 0.3333, 0.8333, 0.5172], ["C", 0.1667, 1.0, 0.5172], ["C", 0.3333, 0.3333, 0.5172], ["C", 0.5, 0.6667, 0.5172], ["C", 0.5, 0.1667, 0.5172], ["C", 0.6667, 0.5, 0.5172], ["C", 0.8333, 0.8333, 0.5172], ["C", 0.6667, 1.0, 0.5172], ["C", 0.8333, 0.3333, 0.5172], ["C", 0.0, 0.6667, 0.5172], ["C", 0.0, 0.1667, 0.5172], ["Si", 0.1667, 0.5, 0.4768], ["Si", 0.3333, 0.8333, 0.4768], ["Si", 0.1667, 1.0, 0.4768], ["Si", 0.3333, 0.3333, 0.4768], ["Si", 0.5, 0.6667, 0.4768], ["Si", 0.5, 0.1667, 0.4768], ["Si", 0.6667, 0.5, 0.4768], ["Si", 0.8333, 0.8333, 0.4768], ["Si", 0.6667, 1.0, 0.4768], ["Si", 0.8333, 0.3333, 0.4768], ["Si", 0.0, 0.6667, 0.4768], ["Si", 0.0, 0.1667, 0.4768], ["C", 0.1667, 0.6667, 0.4634], ["C", 0.3333, 0.0, 0.4634], ["C", 0.1667, 0.1667, 0.4634], ["C", 0.3333, 0.5, 0.4634], ["C", 0.5, 0.8333, 0.4634], ["C", 0.5, 0.3333, 0.4634], ["C", 0.6667, 0.6667, 0.4634], ["C", 0.8333, 0.0, 0.4634], ["C", 0.6667, 0.1667, 0.4634], ["C", 0.8333, 0.5, 0.4634], ["C", 0.0, 0.8333, 0.4634], ["C", 0.0, 0.3333, 0.4634], ["Si", 0.1667, 0.6667, 0.4231], ["Si", 0.3333, 0.0, 0.4231], ["Si", 0.1667, 0.1667, 0.4231], ["Si", 0.3333, 0.5, 0.4231], ["Si", 0.5, 0.8333, 0.4231], ["Si", 0.5, 0.3333, 0.4231], ["Si", 0.6667, 0.6667, 0.4231], ["Si", 0.8333, 0.0, 0.4231], ["Si", 0.6667, 0.1667, 0.4231], ["Si", 0.8333, 0.5, 0.4231], ["Si", 0.0, 0.8333, 0.4231], ["Si", 0.0, 0.3333, 0.4231], ["C", 1.0, 0.5, 0.4098], ["C", 0.1667, 0.8333, 0.4098], ["C", 0.0, 0.0, 0.4098], ["C", 0.1667, 0.3333, 0.4098], ["C", 0.3333, 0.6667, 0.4098], ["C", 0.3333, 0.1667, 0.4098], ["C", 0.5, 0.5, 0.4098], ["C", 0.6667, 0.8333, 0.4098], ["C", 0.5, 1.0, 0.4098], ["C", 0.6667, 0.3333, 0.4098], ["C", 0.8333, 0.6667, 0.4098], ["C", 0.8333, 0.1667, 0.4098], ["Si", 1.0, 0.5, 0.3695], ["Si", 0.1667, 0.8333, 0.3695], ["Si", 0.0, 0.0, 0.3695], ["Si", 0.1667, 0.3333, 0.3695], ["Si", 0.3333, 0.6667, 0.3695], ["Si", 0.3333, 0.1667, 0.3695], ["Si", 0.5, 0.5, 0.3695], ["Si", 0.6667, 0.8333, 0.3695], ["Si", 0.5, 1.0, 0.3695], ["Si", 0.6667, 0.3333, 0.3695], ["Si", 0.8333, 0.6667, 0.3695], ["Si", 0.8333, 0.1667, 0.3695], ["C", 0.1667, 0.6667, 0.356], ["C", 0.3333, 0.0, 0.356], ["C", 0.1667, 0.1667, 0.356], ["C", 0.3333, 0.5, 0.356], ["C", 0.5, 0.8333, 0.356], ["C", 0.5, 0.3333, 0.356], ["C", 0.6667, 0.6667, 0.356], ["C", 0.8333, 0.0, 0.356], ["C", 0.6667, 0.1667, 0.356], ["C", 0.8333, 0.5, 0.356], ["C", 0.0, 0.8333, 0.356], ["C", 0.0, 0.3333, 0.356], ["H", 0.1667, 0.6667, 0.3332], ["H", 0.3333, 0.0, 0.3332], ["H", 0.1667, 0.1667, 0.3332], ["H", 0.3333, 0.5, 0.3332], ["H", 0.5, 0.8333, 0.3332], ["H", 0.5, 0.3333, 0.3332], ["H", 0.6667, 0.6667, 0.3332], ["H", 0.8333, 0.0, 0.3332], ["H", 0.6667, 0.1667, 0.3332], ["H", 0.8333, 0.5, 0.3332], ["H", 0.0, 0.8333, 0.3332], ["H", 0.0, 0.3333, 0.3332], ["Si", 0.0016, 0.5021, 0.999], ["Si", 0.1713, 0.8372, 0.9997], ["Si", 0.9988, 0.996, 0.999], ["Si", 0.167, 0.3353, 0.9988], ["Si", 0.335, 0.6734, 0.9997], ["Si", 0.3319, 0.1702, 0.0001], ["Si", 0.4993, 0.5009, 0.9995], ["Si", 0.6661, 0.8319, 0.0001], ["Si", 0.499, 0.0046, 0.0013], ["Si", 0.6711, 0.3329, 0.0001], ["Si", 0.8322, 0.664, 0.9992], ["Si", 0.8363, 0.1639, 0.9987], ["C", 0.1674, 0.6692, 0.0135], ["C", 0.3327, 0.0035, 0.0143], ["C", 0.1636, 0.1672, 0.0131], ["C", 0.3338, 0.5024, 0.0127], ["C", 0.5012, 0.8371, 0.014], ["C", 0.5022, 0.3357, 0.0131], ["C", 0.6664, 0.6649, 0.0133], ["C", 0.8342, 0.998, 0.0135], ["C", 0.6704, 0.167, 0.0136], ["C", 0.8352, 0.5011, 0.0136], ["C", 0.9999, 0.8309, 0.0128], ["C", 0.0006, 0.3341, 0.0127], ["Si", 0.1667, 0.6671, 0.0533], ["Si", 0.3329, 0.0004, 0.0538], ["Si", 0.1656, 0.1667, 0.0532], ["Si", 0.3333, 0.5002, 0.0531], ["Si", 0.5002, 0.834, 0.0536], ["Si", 0.5005, 0.334, 0.0533], ["Si", 0.6667, 0.6661, 0.0533], ["Si", 0.8337, 0.9999, 0.0533], ["Si", 0.6678, 0.1668, 0.0535], ["Si", 0.8339, 0.5004, 0.0534], ["Si", 0.9998, 0.8327, 0.0531], ["Si", 1.0, 0.3333, 0.0529], ["C", 0.1667, 0.5, 0.067], ["C", 0.3333, 0.8333, 0.067], ["C", 0.1667, 1.0, 0.067], ["C", 0.3333, 0.3333, 0.067], ["C", 0.5, 0.6667, 0.067], ["C", 0.5, 0.1667, 0.067], ["C", 0.6667, 0.5, 0.067], ["C", 0.8333, 0.8333, 0.067], ["C", 0.6667, 1.0, 0.067], ["C", 0.8333, 0.3333, 0.067], ["C", 0.0, 0.6667, 0.067], ["C", 0.0, 0.1667, 0.067], ["Si", 0.1667, 0.5, 0.1073], ["Si", 0.3333, 0.8333, 0.1073], ["Si", 0.1667, 1.0, 0.1073], ["Si", 0.3333, 0.3333, 0.1073], ["Si", 0.5, 0.6667, 0.1073], ["Si", 0.5, 0.1667, 0.1073], ["Si", 0.6667, 0.5, 0.1073], ["Si", 0.8333, 0.8333, 0.1073], ["Si", 0.6667, 1.0, 0.1073], ["Si", 0.8333, 0.3333, 0.1073], ["Si", 0.0, 0.6667, 0.1073], ["Si", 0.0, 0.1667, 0.1073], ["C", 0.1667, 0.6667, 0.1208], ["C", 0.3333, 0.0, 0.1208], ["C", 0.1667, 0.1667, 0.1208], ["C", 0.3333, 0.5, 0.1208], ["C", 0.5, 0.8333, 0.1208], ["C", 0.5, 0.3333, 0.1208], ["C", 0.6667, 0.6667, 0.1208], ["C", 0.8333, 0.0, 0.1208], ["C", 0.6667, 0.1667, 0.1208], ["C", 0.8333, 0.5, 0.1208], ["C", 0.0, 0.8333, 0.1208], ["C", 0.0, 0.3333, 0.1208], ["Si", 0.1667, 0.6667, 0.161], ["Si", 0.3333, 0.0, 0.161], ["Si", 0.1667, 0.1667, 0.161], ["Si", 0.3333, 0.5, 0.161], ["Si", 0.5, 0.8333, 0.161], ["Si", 0.5, 0.3333, 0.161], ["Si", 0.6667, 0.6667, 0.161], ["Si", 0.8333, 0.0, 0.161], ["Si", 0.6667, 0.1667, 0.161], ["Si", 0.8333, 0.5, 0.161], ["Si", 0.0, 0.8333, 0.161], ["Si", 0.0, 0.3333, 0.161], ["C", 1.0, 0.5, 0.1743], ["C", 0.1667, 0.8333, 0.1743], ["C", 0.0, 0.0, 0.1743], ["C", 0.1667, 0.3333, 0.1743], ["C", 0.3333, 0.6667, 0.1743], ["C", 0.3333, 0.1667, 0.1743], ["C", 0.5, 0.5, 0.1743], ["C", 0.6667, 0.8333, 0.1743], ["C", 0.5, 1.0, 0.1743], ["C", 0.6667, 0.3333, 0.1743], ["C", 0.8333, 0.6667, 0.1743], ["C", 0.8333, 0.1667, 0.1743], ["Si", 1.0, 0.5, 0.2147], ["Si", 0.1667, 0.8333, 0.2147], ["Si", 0.0, 0.0, 0.2147], ["Si", 0.1667, 0.3333, 0.2147], ["Si", 0.3333, 0.6667, 0.2147], ["Si", 0.3333, 0.1667, 0.2147], ["Si", 0.5, 0.5, 0.2147], ["Si", 0.6667, 0.8333, 0.2147], ["Si", 0.5, 1.0, 0.2147], ["Si", 0.6667, 0.3333, 0.2147], ["Si", 0.8333, 0.6667, 0.2147], ["Si", 0.8333, 0.1667, 0.2147], ["C", 0.1667, 0.6667, 0.2281], ["C", 0.3333, 0.0, 0.2281], ["C", 0.1667, 0.1667, 0.2281], ["C", 0.3333, 0.5, 0.2281], ["C", 0.5, 0.8333, 0.2281], ["C", 0.5, 0.3333, 0.2281], ["C", 0.6667, 0.6667, 0.2281], ["C", 0.8333, 0.0, 0.2281], ["C", 0.6667, 0.1667, 0.2281], ["C", 0.8333, 0.5, 0.2281], ["C", 0.0, 0.8333, 0.2281], ["C", 0.0, 0.3333, 0.2281], ["H", 0.1667, 0.6667, 0.2509], ["H", 0.3333, 0.0, 0.2509], ["H", 0.1667, 0.1667, 0.2509], ["H", 0.3333, 0.5, 0.2509], ["H", 0.5, 0.8333, 0.2509], ["H", 0.5, 0.3333, 0.2509], ["H", 0.6667, 0.6667, 0.2509], ["H", 0.8333, 0.0, 0.2509], ["H", 0.6667, 0.1667, 0.2509], ["H", 0.8333, 0.5, 0.2509], ["H", 0.0, 0.8333, 0.2509], ["H", 0.0, 0.3333, 0.2509], ["In", 0.2132, 0.0481, 0.873], ["O", 0.83, 0.6738, 0.6188], ["O", 0.336, 0.9254, 0.793], ["O", 0.9724, 0.9863, 0.6169], ["O", 0.8943, 0.5416, 0.735], ["In", 0.6873, 0.7064, 0.6481], ["In", 0.8997, 0.0037, 0.8392], ["O", 0.0093, 0.5154, 0.965], ["O", 0.9172, 0.2091, 0.8265], ["O", 0.058, 0.5193, 0.8545], ["O", 0.1513, 0.9959, 0.9153], ["O", 0.9796, 0.6214, 0.8035], ["Pr", 0.2775, 0.7241, 0.8848], ["O", 0.0236, 0.9373, 0.8113], ["O", 0.7297, 0.3818, 0.8509], ["Pr", 0.6313, 0.9684, 0.9364], ["Pr", 0.6214, 0.1994, 0.8854], ["O", 0.5279, 0.7492, 0.7277], ["O", 0.9528, 0.1376, 0.7621], ["O", 0.5667, 0.0204, 0.6783], ["O", 0.8392, 0.2512, 0.9087], ["O", 0.7243, 0.5625, 0.6736], ["Pr", 0.0194, 0.1481, 0.9287], ["Pr", 0.7157, 0.9896, 0.7134], ["O", 0.8934, 0.2525, 0.7197], ["In", 0.3706, 0.4293, 0.7769], ["O", 0.0423, 0.6791, 0.6731], ["O", 0.1801, 0.4686, 0.9078], ["O", 0.5044, 0.2603, 0.9164], ["O", 0.3327, 0.6576, 0.6189], ["O", 0.2253, 0.0085, 0.6791], ["In", 0.3545, 0.0529, 0.9382], ["Pr", 0.4264, 0.7775, 0.7693], ["In", 0.8649, 0.5351, 0.6457], ["O", 0.7627, 0.8987, 0.6723], ["In", 0.0331, 0.0045, 0.7698], ["O", 0.4201, 0.7699, 0.8416], ["Pr", 0.1736, 0.3829, 0.8457], ["O", 0.5564, 0.428, 0.7556], ["O", 0.8367, 0.1686, 0.6196], ["In", 0.6765, 0.7421, 0.9001], ["O", 0.1473, 0.8388, 0.8576], ["In", 0.6777, 0.9974, 0.6441], ["O", 0.8067, 0.3232, 0.7836], ["O", 0.2192, 0.6804, 0.734], ["In", 0.5767, 0.6986, 0.83], ["O", 0.659, 0.8238, 0.9661], ["O", 0.5231, 0.6428, 0.7866], ["In", 0.0014, 0.323, 0.6496], ["In", 0.1325, 0.0486, 0.6445], ["In", 0.5049, 0.9911, 0.8282], ["O", 0.4919, 0.0152, 0.967], ["In", 0.3295, 0.6112, 0.7064], ["O", 0.4235, 0.4904, 0.8486], ["In", 0.6299, 0.4492, 0.9401], ["O", 0.4756, 0.7027, 0.9104], ["O", 0.2191, 0.0657, 0.7448], ["O", 0.6824, 0.3316, 0.9659], ["O", 0.3287, 0.1682, 0.6202], ["O", 0.8426, 0.15, 0.9644], ["In", 0.7912, 0.3638, 0.7082], ["O", 0.8195, 0.9485, 0.9127], ["In", 0.3364, 0.5317, 0.9405], ["Pr", 0.0669, 0.7766, 0.7164], ["In", 0.776, 0.1091, 0.7881], ["O", 0.6557, 0.8311, 0.6171], ["Pr", 0.4687, 0.1706, 0.7606], ["O", 0.495, 0.5026, 0.9637], ["Pr", 0.2645, 0.775, 0.6512], ["O", 0.6937, 0.5754, 0.823], ["O", 0.1848, 0.8538, 0.9649], ["O", 0.6691, 0.3455, 0.6204], ["Pr", 0.5075, 0.2025, 0.6592], ["O", 0.052, 0.1719, 0.6681], ["O", 0.3402, 0.6872, 0.9655], ["O", 0.9064, 0.8142, 0.7468], ["O", 0.5982, 0.023, 0.758], ["O", 0.0801, 0.136, 0.8657], ["O", 0.7222, 0.5782, 0.9041], ["O", 0.1663, 0.3358, 0.619], ["Pr", 0.1848, 0.2027, 0.7064], ["O", 0.4963, 0.9979, 0.6205], ["Pr", 0.7773, 0.6064, 0.7763], ["O", 0.7217, 0.9155, 0.8101], ["In", 0.3413, 0.4716, 0.646], ["O", 0.3266, 0.1812, 0.9662], ["O", 0.3875, 0.267, 0.7989], ["In", 0.5192, 0.3684, 0.8351], ["O", 0.415, 0.1691, 0.8566], ["O", 0.2857, 0.4277, 0.7336], ["O", 0.0236, 0.6572, 0.9086], ["O", 0.5152, 0.5173, 0.6193], ["O", 0.1621, 0.847, 0.6185], ["In", 0.9832, 0.4516, 0.9241], ["In", 0.1423, 0.8269, 0.8135], ["O", 0.4251, 0.96, 0.9051], ["Pr", 0.0359, 0.4164, 0.7554], ["O", 0.3815, 0.3376, 0.6771], ["In", 0.0066, 0.7996, 0.9394], ["O", 0.7671, 0.7978, 0.8592], ["O", 0.5684, 0.274, 0.7103], ["O", 0.4842, 0.6377, 0.6735], ["O", 0.1714, 0.3424, 0.9637], ["O", 0.1879, 0.5007, 0.6719], ["O", 0.8239, 0.3399, 0.6658], ["In", 0.8981, 0.4034, 0.8236], ["O", 0.9972, 0.9812, 0.9644], ["Pr", 0.8814, 0.6339, 0.8638], ["Pr", 0.5633, 0.5108, 0.709], ["O", 0.0097, 0.501, 0.6197], ["O", 0.195, 0.4449, 0.7944], ["O", 0.8252, 0.6558, 0.9638]]}, "structure_after_r2scan": {"lattice_angstrom": [[9.228, 5.328, 0.0], [-9.228, 5.328, 0.0], [0.0, 0.0, 46.913]], "sites_fractional": [["Si", 0.0017, 0.498, 0.5851], ["Si", 0.1654, 0.8353, 0.5841], ["Si", 0.9934, 0.996, 0.5828], ["Si", 0.167, 0.3314, 0.5839], ["Si", 0.3337, 0.6644, 0.5848], ["Si", 0.3335, 0.1669, 0.5846], ["Si", 0.5042, 0.5017, 0.5844], ["Si", 0.664, 0.8307, 0.5824], ["Si", 0.4984, 0.9995, 0.5847], ["Si", 0.6682, 0.3348, 0.586], ["Si", 0.8349, 0.6675, 0.5844], ["Si", 0.8332, 0.1654, 0.5842], ["C", 0.1666, 0.6664, 0.5716], ["C", 0.3333, 0.0004, 0.5708], ["C", 0.1651, 0.1641, 0.5708], ["C", 0.3344, 0.4983, 0.571], ["C", 0.4974, 0.8325, 0.5706], ["C", 0.5008, 0.3331, 0.5714], ["C", 0.6683, 0.6661, 0.5702], ["C", 0.8293, 0.999, 0.5698], ["C", 0.6661, 0.1667, 0.5717], ["C", 0.8348, 0.4996, 0.5716], ["C", 0.9989, 0.832, 0.5701], ["C", 0.0001, 0.3316, 0.571], ["Si", 0.1668, 0.6669, 0.5311], ["Si", 0.3338, 0.0004, 0.5308], ["Si", 0.1669, 0.1665, 0.5307], ["Si", 0.3339, 0.4999, 0.5308], ["Si", 0.4993, 0.8335, 0.5306], ["Si", 0.5004, 0.3334, 0.5311], ["Si", 0.6673, 0.6666, 0.5304], ["Si", 0.8327, 0.0003, 0.5301], ["Si", 0.6666, 0.1669, 0.5311], ["Si", 0.8339, 0.5001, 0.5311], ["Si", 1.0, 0.8329, 0.5304], ["Si", 1.0, 0.3332, 0.5307], ["C", 0.1667, 0.5, 0.5172], ["C", 0.3333, 0.8333, 0.5172], ["C", 0.1667, 1.0, 0.5172], ["C", 0.3333, 0.3333, 0.5172], ["C", 0.5, 0.6667, 0.5172], ["C", 0.5, 0.1667, 0.5172], ["C", 0.6667, 0.5, 0.5172], ["C", 0.8333, 0.8333, 0.5172], ["C", 0.6667, 1.0, 0.5172], ["C", 0.8333, 0.3333, 0.5172], ["C", 0.0, 0.6667, 0.5172], ["C", 0.0, 0.1667, 0.5172], ["Si", 0.1667, 0.5, 0.4768], ["Si", 0.3333, 0.8333, 0.4768], ["Si", 0.1667, 1.0, 0.4768], ["Si", 0.3333, 0.3333, 0.4768], ["Si", 0.5, 0.6667, 0.4768], ["Si", 0.5, 0.1667, 0.4768], ["Si", 0.6667, 0.5, 0.4768], ["Si", 0.8333, 0.8333, 0.4768], ["Si", 0.6667, 1.0, 0.4768], ["Si", 0.8333, 0.3333, 0.4768], ["Si", 0.0, 0.6667, 0.4768], ["Si", 0.0, 0.1667, 0.4768], ["C", 0.1667, 0.6667, 0.4634], ["C", 0.3333, 0.0, 0.4634], ["C", 0.1667, 0.1667, 0.4634], ["C", 0.3333, 0.5, 0.4634], ["C", 0.5, 0.8333, 0.4634], ["C", 0.5, 0.3333, 0.4634], ["C", 0.6667, 0.6667, 0.4634], ["C", 0.8333, 0.0, 0.4634], ["C", 0.6667, 0.1667, 0.4634], ["C", 0.8333, 0.5, 0.4634], ["C", 0.0, 0.8333, 0.4634], ["C", 0.0, 0.3333, 0.4634], ["Si", 0.1667, 0.6667, 0.4231], ["Si", 0.3333, 0.0, 0.4231], ["Si", 0.1667, 0.1667, 0.4231], ["Si", 0.3333, 0.5, 0.4231], ["Si", 0.5, 0.8333, 0.4231], ["Si", 0.5, 0.3333, 0.4231], ["Si", 0.6667, 0.6667, 0.4231], ["Si", 0.8333, 0.0, 0.4231], ["Si", 0.6667, 0.1667, 0.4231], ["Si", 0.8333, 0.5, 0.4231], ["Si", 0.0, 0.8333, 0.4231], ["Si", 0.0, 0.3333, 0.4231], ["C", 1.0, 0.5, 0.4098], ["C", 0.1667, 0.8333, 0.4098], ["C", 0.0, 0.0, 0.4098], ["C", 0.1667, 0.3333, 0.4098], ["C", 0.3333, 0.6667, 0.4098], ["C", 0.3333, 0.1667, 0.4098], ["C", 0.5, 0.5, 0.4098], ["C", 0.6667, 0.8333, 0.4098], ["C", 0.5, 1.0, 0.4098], ["C", 0.6667, 0.3333, 0.4098], ["C", 0.8333, 0.6667, 0.4098], ["C", 0.8333, 0.1667, 0.4098], ["Si", 1.0, 0.5, 0.3695], ["Si", 0.1667, 0.8333, 0.3695], ["Si", 0.0, 0.0, 0.3695], ["Si", 0.1667, 0.3333, 0.3695], ["Si", 0.3333, 0.6667, 0.3695], ["Si", 0.3333, 0.1667, 0.3695], ["Si", 0.5, 0.5, 0.3695], ["Si", 0.6667, 0.8333, 0.3695], ["Si", 0.5, 1.0, 0.3695], ["Si", 0.6667, 0.3333, 0.3695], ["Si", 0.8333, 0.6667, 0.3695], ["Si", 0.8333, 0.1667, 0.3695], ["C", 0.1667, 0.6667, 0.356], ["C", 0.3333, 0.0, 0.356], ["C", 0.1667, 0.1667, 0.356], ["C", 0.3333, 0.5, 0.356], ["C", 0.5, 0.8333, 0.356], ["C", 0.5, 0.3333, 0.356], ["C", 0.6667, 0.6667, 0.356], ["C", 0.8333, 0.0, 0.356], ["C", 0.6667, 0.1667, 0.356], ["C", 0.8333, 0.5, 0.356], ["C", 0.0, 0.8333, 0.356], ["C", 0.0, 0.3333, 0.356], ["H", 0.1667, 0.6667, 0.3332], ["H", 0.3333, 0.0, 0.3332], ["H", 0.1667, 0.1667, 0.3332], ["H", 0.3333, 0.5, 0.3332], ["H", 0.5, 0.8333, 0.3332], ["H", 0.5, 0.3333, 0.3332], ["H", 0.6667, 0.6667, 0.3332], ["H", 0.8333, 0.0, 0.3332], ["H", 0.6667, 0.1667, 0.3332], ["H", 0.8333, 0.5, 0.3332], ["H", 0.0, 0.8333, 0.3332], ["H", 0.0, 0.3333, 0.3332], ["Si", 0.0032, 0.5046, 0.0008], ["Si", 0.1709, 0.8375, 0.0001], ["Si", 0.9992, 0.9966, 0.9987], ["Si", 0.1613, 0.3289, 0.9996], ["Si", 0.3327, 0.6685, 0.0007], ["Si", 0.3346, 0.1721, 0.9996], ["Si", 0.4981, 0.5003, 0.9995], ["Si", 0.6727, 0.8344, 0.9995], ["Si", 0.4995, 0.0098, 0.0006], ["Si", 0.6732, 0.3368, 0.9992], ["Si", 0.8319, 0.6642, 0.9993], ["Si", 0.8338, 0.1667, 0.9996], ["C", 0.1693, 0.6709, 0.0142], ["C", 0.3324, 0.0041, 0.0141], ["C", 0.1644, 0.1647, 0.013], ["C", 0.3305, 0.4981, 0.0128], ["C", 0.5018, 0.8374, 0.0123], ["C", 0.5032, 0.3362, 0.0128], ["C", 0.6649, 0.6645, 0.0132], ["C", 0.8354, 0.0005, 0.0135], ["C", 0.6686, 0.1691, 0.0135], ["C", 0.8348, 0.5012, 0.0139], ["C", 0.9994, 0.8311, 0.0128], ["C", 0.9988, 0.3338, 0.0134], ["Si", 0.1675, 0.668, 0.0538], ["Si", 0.3332, 0.0011, 0.0537], ["Si", 0.1661, 0.1662, 0.0532], ["Si", 0.333, 0.4996, 0.0533], ["Si", 0.5012, 0.835, 0.0531], ["Si", 0.5012, 0.3344, 0.0531], ["Si", 0.6667, 0.6661, 0.0533], ["Si", 0.8343, 0.0004, 0.0533], ["Si", 0.6675, 0.1676, 0.0534], ["Si", 0.8336, 0.5005, 0.0536], ["Si", 0.0, 0.833, 0.0532], ["Si", 0.9999, 0.3333, 0.0534], ["C", 0.1667, 0.5, 0.067], ["C", 0.3333, 0.8333, 0.067], ["C", 0.1667, 1.0, 0.067], ["C", 0.3333, 0.3333, 0.067], ["C", 0.5, 0.6667, 0.067], ["C", 0.5, 0.1667, 0.067], ["C", 0.6667, 0.5, 0.067], ["C", 0.8333, 0.8333, 0.067], ["C", 0.6667, 1.0, 0.067], ["C", 0.8333, 0.3333, 0.067], ["C", 0.0, 0.6667, 0.067], ["C", 0.0, 0.1667, 0.067], ["Si", 0.1667, 0.5, 0.1073], ["Si", 0.3333, 0.8333, 0.1073], ["Si", 0.1667, 1.0, 0.1073], ["Si", 0.3333, 0.3333, 0.1073], ["Si", 0.5, 0.6667, 0.1073], ["Si", 0.5, 0.1667, 0.1073], ["Si", 0.6667, 0.5, 0.1073], ["Si", 0.8333, 0.8333, 0.1073], ["Si", 0.6667, 1.0, 0.1073], ["Si", 0.8333, 0.3333, 0.1073], ["Si", 0.0, 0.6667, 0.1073], ["Si", 0.0, 0.1667, 0.1073], ["C", 0.1667, 0.6667, 0.1208], ["C", 0.3333, 0.0, 0.1208], ["C", 0.1667, 0.1667, 0.1208], ["C", 0.3333, 0.5, 0.1208], ["C", 0.5, 0.8333, 0.1208], ["C", 0.5, 0.3333, 0.1208], ["C", 0.6667, 0.6667, 0.1208], ["C", 0.8333, 0.0, 0.1208], ["C", 0.6667, 0.1667, 0.1208], ["C", 0.8333, 0.5, 0.1208], ["C", 0.0, 0.8333, 0.1208], ["C", 0.0, 0.3333, 0.1208], ["Si", 0.1667, 0.6667, 0.161], ["Si", 0.3333, 0.0, 0.161], ["Si", 0.1667, 0.1667, 0.161], ["Si", 0.3333, 0.5, 0.161], ["Si", 0.5, 0.8333, 0.161], ["Si", 0.5, 0.3333, 0.161], ["Si", 0.6667, 0.6667, 0.161], ["Si", 0.8333, 0.0, 0.161], ["Si", 0.6667, 0.1667, 0.161], ["Si", 0.8333, 0.5, 0.161], ["Si", 0.0, 0.8333, 0.161], ["Si", 0.0, 0.3333, 0.161], ["C", 1.0, 0.5, 0.1743], ["C", 0.1667, 0.8333, 0.1743], ["C", 0.0, 0.0, 0.1743], ["C", 0.1667, 0.3333, 0.1743], ["C", 0.3333, 0.6667, 0.1743], ["C", 0.3333, 0.1667, 0.1743], ["C", 0.5, 0.5, 0.1743], ["C", 0.6667, 0.8333, 0.1743], ["C", 0.5, 1.0, 0.1743], ["C", 0.6667, 0.3333, 0.1743], ["C", 0.8333, 0.6667, 0.1743], ["C", 0.8333, 0.1667, 0.1743], ["Si", 1.0, 0.5, 0.2147], ["Si", 0.1667, 0.8333, 0.2147], ["Si", 0.0, 0.0, 0.2147], ["Si", 0.1667, 0.3333, 0.2147], ["Si", 0.3333, 0.6667, 0.2147], ["Si", 0.3333, 0.1667, 0.2147], ["Si", 0.5, 0.5, 0.2147], ["Si", 0.6667, 0.8333, 0.2147], ["Si", 0.5, 1.0, 0.2147], ["Si", 0.6667, 0.3333, 0.2147], ["Si", 0.8333, 0.6667, 0.2147], ["Si", 0.8333, 0.1667, 0.2147], ["C", 0.1667, 0.6667, 0.2281], ["C", 0.3333, 0.0, 0.2281], ["C", 0.1667, 0.1667, 0.2281], ["C", 0.3333, 0.5, 0.2281], ["C", 0.5, 0.8333, 0.2281], ["C", 0.5, 0.3333, 0.2281], ["C", 0.6667, 0.6667, 0.2281], ["C", 0.8333, 0.0, 0.2281], ["C", 0.6667, 0.1667, 0.2281], ["C", 0.8333, 0.5, 0.2281], ["C", 0.0, 0.8333, 0.2281], ["C", 0.0, 0.3333, 0.2281], ["H", 0.1667, 0.6667, 0.2509], ["H", 0.3333, 0.0, 0.2509], ["H", 0.1667, 0.1667, 0.2509], ["H", 0.3333, 0.5, 0.2509], ["H", 0.5, 0.8333, 0.2509], ["H", 0.5, 0.3333, 0.2509], ["H", 0.6667, 0.6667, 0.2509], ["H", 0.8333, 0.0, 0.2509], ["H", 0.6667, 0.1667, 0.2509], ["H", 0.8333, 0.5, 0.2509], ["H", 0.0, 0.8333, 0.2509], ["H", 0.0, 0.3333, 0.2509], ["In", 0.2029, 0.0031, 0.8711], ["O", 0.8331, 0.6664, 0.6195], ["O", 0.3227, 0.8671, 0.7986], ["O", 0.9688, 0.9837, 0.6168], ["O", 0.8845, 0.5029, 0.7359], ["In", 0.6879, 0.6961, 0.6477], ["In", 0.8839, 0.9688, 0.8333], ["O", 0.0245, 0.5307, 0.9671], ["O", 0.9081, 0.1831, 0.8245], ["O", 0.0541, 0.4852, 0.8513], ["O", 0.1262, 0.9776, 0.9131], ["O", 0.9789, 0.5591, 0.7964], ["Pr", 0.2297, 0.6658, 0.8846], ["O", 0.9716, 0.854, 0.8059], ["O", 0.708, 0.3329, 0.8563], ["Pr", 0.5216, 0.8641, 0.9413], ["Pr", 0.6096, 0.137, 0.8895], ["O", 0.5112, 0.7068, 0.7293], ["O", 0.9702, 0.1203, 0.7698], ["O", 0.5301, 0.9763, 0.6762], ["O", 0.8332, 0.2505, 0.9085], ["O", 0.7311, 0.5571, 0.6742], ["Pr", 0.9505, 0.1241, 0.9303], ["Pr", 0.6653, 0.9416, 0.7113], ["O", 0.8324, 0.1901, 0.7313], ["In", 0.3778, 0.3996, 0.7749], ["O", 0.0483, 0.672, 0.6736], ["O", 0.1389, 0.444, 0.9118], ["O", 0.4902, 0.2322, 0.9129], ["O", 0.3336, 0.6564, 0.6195], ["O", 0.2496, 0.0044, 0.6747], ["In", 0.3308, 0.0411, 0.9372], ["Pr", 0.4088, 0.7279, 0.7718], ["In", 0.8677, 0.5234, 0.6469], ["O", 0.7571, 0.891, 0.6716], ["In", 0.0254, 0.9646, 0.7666], ["O", 0.4092, 0.7146, 0.846], ["Pr", 0.164, 0.3454, 0.8384], ["O", 0.5632, 0.4035, 0.7549], ["O", 0.8346, 0.1624, 0.6196], ["In", 0.6469, 0.7383, 0.897], ["O", 0.1038, 0.7848, 0.8572], ["In", 0.6739, 0.9879, 0.6429], ["O", 0.7598, 0.2774, 0.7869], ["O", 0.2026, 0.6294, 0.7379], ["In", 0.5594, 0.6413, 0.8313], ["O", 0.6822, 0.8323, 0.9654], ["O", 0.5354, 0.6139, 0.7874], ["In", 0.0027, 0.3062, 0.6495], ["In", 0.134, 0.0325, 0.6422], ["In", 0.4838, 0.9288, 0.8317], ["O", 0.4895, 0.0256, 0.966], ["In", 0.3125, 0.5695, 0.7074], ["O", 0.4094, 0.4287, 0.8474], ["In", 0.5927, 0.4183, 0.9384], ["O", 0.4327, 0.651, 0.9096], ["O", 0.2124, 0.0125, 0.7431], ["O", 0.6925, 0.3441, 0.9645], ["O", 0.3311, 0.1671, 0.6196], ["O", 0.837, 0.1668, 0.965], ["In", 0.7729, 0.3217, 0.7102], ["O", 0.7168, 0.952, 0.9063], ["In", 0.3028, 0.4918, 0.9413], ["Pr", 0.0579, 0.7325, 0.7188], ["In", 0.7636, 0.0813, 0.782], ["O", 0.6539, 0.8224, 0.617], ["Pr", 0.4679, 0.1421, 0.7586], ["O", 0.4854, 0.4977, 0.9635], ["Pr", 0.2767, 0.783, 0.652], ["O", 0.689, 0.5273, 0.8246], ["O", 0.1827, 0.8511, 0.9649], ["O", 0.6715, 0.3406, 0.6207], ["Pr", 0.5047, 0.1914, 0.6569], ["O", 0.0601, 0.159, 0.669], ["O", 0.3346, 0.6684, 0.9658], ["O", 0.8898, 0.7749, 0.7443], ["O", 0.5647, 0.9773, 0.7585], ["O", 0.0839, 0.0955, 0.8542], ["O", 0.6913, 0.5744, 0.9054], ["O", 0.1669, 0.3296, 0.619], ["Pr", 0.2068, 0.1704, 0.7038], ["O", 0.4967, 0.9977, 0.6201], ["Pr", 0.7728, 0.5761, 0.7769], ["O", 0.6719, 0.9058, 0.8127], ["In", 0.3425, 0.4674, 0.6455], ["O", 0.3424, 0.1911, 0.9653], ["O", 0.3823, 0.2296, 0.7969], ["In", 0.5088, 0.3096, 0.8347], ["O", 0.4102, 0.0918, 0.8524], ["O", 0.2959, 0.3885, 0.7316], ["O", 0.993, 0.6315, 0.9101], ["O", 0.5171, 0.5139, 0.6193], ["O", 0.1638, 0.8464, 0.6188], ["In", 0.9449, 0.4326, 0.9307], ["In", 0.113, 0.7642, 0.8135], ["O", 0.3757, 0.9159, 0.9057], ["Pr", 0.0161, 0.3956, 0.7606], ["O", 0.3921, 0.3296, 0.6749], ["In", 0.999, 0.7904, 0.9404], ["O", 0.7545, 0.7706, 0.8576], ["O", 0.5503, 0.2419, 0.7097], ["O", 0.4842, 0.6252, 0.6747], ["O", 0.1501, 0.3165, 0.9645], ["O", 0.1842, 0.4886, 0.6714], ["O", 0.8245, 0.3195, 0.6682], ["In", 0.8662, 0.359, 0.8265], ["O", 0.9954, 0.9824, 0.9638], ["Pr", 0.8442, 0.5947, 0.8681], ["Pr", 0.5623, 0.4943, 0.7083], ["O", 0.0041, 0.4874, 0.6201], ["O", 0.2171, 0.443, 0.7916], ["O", 0.8235, 0.654, 0.9644]]}, "definitions": "The barrier for holes is the channel's valence edge less the insulator's, and that for electrons is the insulator's conduction edge less the channel's. By our own rule, the glass's valence edge passes over one filled level for every 20 anions, which in oxides usually puts it 0.2 to 0.7 eV under the highest, and with nitrogen can put it further. Its conduction edge passes over up to as many empty levels that are spread over fewer than ten atoms.", "notes_on_the_results": {"why_null": "Most of this design's stacks have no gap, so charge can cross their interfaces and pin the line-up. The mean barriers are left null, as are those of each stack with no gap."}, "run_times": ["r²SCAN and HSE06 on the channel's crystal in our DFT code (8 atoms): 8 s on 16 vCPUs (Intel Xeon).", "melt, quench and vibrations of the glass with PET-MAD, 6 runs (105 atoms): 1,706 to 2,085 s each on 4 vCPUs (AMD EPYC).", "r²SCAN relaxation of the glass in our DFT code, 6 runs (105 atoms): 216 to 1,090 s each on 16 vCPUs (AMD EPYC, Intel Xeon).", "levels of the glass in our DFT code, once with HSE06 and twice with dielectric-dependent PBE0, 6 runs (105 atoms): 277 to 607 s each on 16 vCPUs (AMD EPYC, Intel Xeon).", "melt and quench of the insulator on the channel with PET-MAD, 10 runs (280 atoms): 683 to 3,486 s each on 16 vCPUs (AMD EPYC, Intel Xeon).", "r²SCAN relaxation of the stack in our DFT code, 10 runs (376 atoms): 367 to 874 s each on 16 vCPUs (AMD EPYC, Intel Xeon)."]}